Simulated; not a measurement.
{"formula": "CsGaSe3", "space_group": "P2_1/c", "property": "doping limits", "method": {"name": "r²SCAN+rVV10 supercells of the charged native defects, at one k-point, corrected for their size, and set against HSE06's band edges", "program": "VASP 6.6.1, with our DFT code for the band edges and the permittivity, and pydefect 0.10.1 for the correction", "known_error": "Where two crystals' limits differed by 0.75 eV or more, the one with the lower value had reached the higher measured carrier density in 26 of 26 p-type pairs, mostly against three oxides, and 36 of 47 n-type ones, and in wide gaps the limits can be too hopeful by 0.7 eV or more."}, "notes": ["The limits are from vacancies of Cs, Ga and Se; the vacancy of a whole Se₂ group; interstitial Cs, Ga and Se; the antisites Cs on Ga, Cs on Se, Ga on Cs, Ga on Se, Se on Cs and Se on Ga. Net charges are in brackets, with any spin. The elements' usual charges are no guide here, so each is taken with its electrons paired at growing charges of both signs, up to one that is too great for it, and beyond 4 only as far as its ions' full charges lead. One that involves only Cs keeps its usual charge, though. Unpaired electrons are tried where one of those states has a level for them. A listed state needn't be the defect's stable one anywhere in the gap, and at a high charge may include carriers that the host traps beside it. A defect that rebuilds its bonds in a way that wasn't calculated may cost less, which would make a limit too hopeful. No group was calculated as an interstitial. The supercell has 60 atoms, and its images lie 11.4 Å apart. There, at one mean-value k-point, away from Γ, VASP relaxed 156 defect structures with PBEsol, and then, with r²SCAN+rVV10, each defect's best at each charge that it held. A relaxation stops, often at its first step in the second functional, once it is predicted to gain under 4 meV more in the first or 8 meV in the second, and that gain is counted. One that runs out of steps may have up to 50 meV left. The size correction (after Kumagai and Oba) uses a static permittivity of 6.8 to 10.6 by axis.", "A limit is the Fermi level at which the first of these native defects costs nothing, and says nothing of whether a dopant dissolves or is shallow.", "The remaining notes are on the crystal's structure and ground state.", "The gap in r²SCAN+rVV10 is typically 20 to 30% too narrow, by our tests."], "values": {"host_band_gap_eV": 2.73, "p_type_limit_above_valence_band_eV": null, "n_type_limit_below_conduction_band_eV": null, "growth_for_these_limits": "the best for each doping"}, "structure": {"cell": {"a": 7.633, "b": 12.934, "c": 6.677, "beta": 105.87}, "sites": [["Cs", "4e", 0.2432, 0.0803, 0.2081], ["Ga", "4e", 0.321, 0.7268, 0.3588], ["Se", "4e", 0.0508, 0.6757, 0.8632], ["Se", "4e", 0.2112, 0.5747, 0.153], ["Se", "4e", 0.5025, 0.6702, 0.6908]], "relaxed_in": "r²SCAN+rVV10", "starting_structure": "a measured one from the Crystallography Open Database"}, "ground_state": {"method": "r²SCAN+rVV10", "program": "our DFT code", "energy_above_hull_meV_per_atom": 5, "magnetic_order": "none"}, "notes_on_the_results": {"notes": ["Aligned by the mean electrostatic potential, HSE06's valence-band top lies 0.34 eV below r²SCAN+rVV10's, and its conduction-band bottom 0.34 eV above r²SCAN+rVV10's, whose gap is 2.05 eV with the supercell's settings. HSE06 can make a gap this wide too narrow, and both limits too hopeful. In our tests the limits were up to 0.7 eV too hopeful in main-group oxides and nitrides, and the gaps fell shortest in salts, while those of titanates and a tantalate were about right. The chemical potentials are bounded by the crystal's competing phases, calculated in our DFT code with r²SCAN+rVV10 at 0 K. Any lower form of its own formula is ignored. These energies put the crystal 5 meV per atom above its competing phases of other formulas, which is within the functional's error, so it is taken as level with them, which narrows the chemical potentials' range or fixes them.", "p-type limit: not settled, since the whole cell rearranged around Ga on Cs (2+), which might pin first. The structures that did settle put it at −0.25 eV or more, counted from the valence-band top into the gap. Only with the Fermi level at that value would interstitial Se (2+) cost nothing. This is with chemical potentials, counted from the elements at 0 K, of −2.93 eV for Cs, −1.79 eV for Ga and 0.00 eV for Se, in equilibrium with elemental Se, solid CsGaSe₂ from Alexandria and solid CsGa₃Se₅ (structure by analogy).", "In that growth, with the Fermi level at the valence-band top, the formation energies, in the order in which the donors would pin it, are 0.50 eV for interstitial Se (2+), 0.53 eV for interstitial Se (+, spin 1/2), 0.59 eV for Se on Cs (+), 1.22 eV for the Se vacancy (2+), 2.05 eV for Ga on Se (3+), 2.06 eV for Cs on Se (3+), 1.42 eV for the Se₂ vacancy (2+), 2.19 eV for interstitial Ga (3+), 0.74 eV for the Ga vacancy (+), 0.79 eV for Cs on Se (+), 0.83 eV for Se on Ga (+), 2.02 eV for Cs on Se (2+, spin 1/2), 2.05 eV for Ga on Se (2+, spin 1/2), 2.06 eV for interstitial Ga (2+, spin 1/2), 1.46 eV for interstitial Cs (+), 1.60 eV for the Se vacancy (+, spin 1/2), 1.87 eV for interstitial Ga (+) and 1.91 eV for Ga on Se (+). Where a defect costs more at a greater charge, by these energies it never takes that charge with the Fermi level in the gap. For Cs on Ga (2+) and Cs on Ga (4+) there is only a rough estimate from PBEsol, by which each would pin the Fermi level later. Interstitial Se (2+) has 4 Se at 2.51 to 2.92 Å, and one Se atom has moved 0.9 Å off its site.", "n-type limit: not settled, since the whole cell rearranged around one form of the Se vacancy (2−), which might pin first. The structures that did settle put it at 0.89 eV or more, counted from the conduction-band bottom into the gap. With the Fermi level at that value, Se on Cs (3−) costs nothing. This is with chemical potentials, counted from the elements at 0 K, of −2.67 eV for Cs, −2.06 eV for Ga and 0.00 eV for Se, in equilibrium with elemental Se, solid CsGaSe₂ from Alexandria and solid CsSe₄ from the Materials Project.", "In that growth, with the Fermi level at the conduction-band bottom, the formation energies, in the order in which the acceptors would pin it, are −2.67 eV for Se on Cs (3−), −0.87 eV for the Cs vacancy (−), −1.28 eV for Se on Cs (2−, spin 1/2), −0.60 eV for the Ga vacancy (−), −1.72 eV for the Ga vacancy (3−), −1.07 eV for the Ga vacancy (2−, spin 1/2), −0.49 eV for the Se vacancy (−, spin 1/2), −0.89 eV for Se on Ga (2−, spin 1/2), −1.28 eV for Se on Ga (3−), −0.22 eV for Se on Ga (−), −0.20 eV for Se on Cs (−), −0.21 eV for Cs on Ga (2−), −0.11 eV for interstitial Se (2−), −0.03 eV for Ga on Se (3−), 0.08 eV for Ga on Cs (2−), 0.24 eV for the Se vacancy (2−), 0.21 eV for interstitial Se (−, spin 1/2), 0.72 eV for Ga on Se (2−, spin 1/2), 1.46 eV for Cs on Ga (−, spin 1/2), 1.63 eV for interstitial Ga (−), 2.22 eV for Cs on Se (−) and 2.57 eV for Ga on Se (−). Where a defect costs more at a greater charge, by these energies it never takes that charge with the Fermi level in the gap. For the Se vacancy (4−), the Se₂ vacancy (2−), the Se₂ vacancy (4−), interstitial Ga (3−), interstitial Se (4−), Cs on Ga (4−), a lower form of Cs on Se (−), Cs on Se (3−), Ga on Cs (4−), Ga on Cs (3−) and Se on Ga (5−) there is only a rough estimate from PBEsol, by which each would pin the Fermi level later. Se on Cs (3−) has 6 Se at 2.36 to 4.03 Å and 1 Ga at 3.48 Å, where Cs had 12 Se at 3.65 to 4.27 Å and 1 Ga at 3.96 Å (of which 6 Se are now 4.02 to 5.32 Å away), and lies 1.1 Å off the site, and one Se atom has moved 1.3 Å towards the defect's site.", "The Ga vacancy (3+), the Ga vacancy (2+), the Se vacancy (4+), the Se vacancy (3+), the Se₂ vacancy (4+), the Se₂ vacancy (+), the Se₂ vacancy (3+), interstitial Se (4+), interstitial Se (3+), Ga on Cs (4+), Ga on Se (5+), Ga on Se (4+), Se on Cs (3+), Se on Cs (2+), Se on Ga (3+) and Se on Ga (2+) are left out, since each doesn't hold that charge here, and takes electrons from the valence band or from distant atoms. Whether a defect holds a charge was tested only in PBEsol or r²SCAN, so a state that is left out might be held with the Fermi level between r²SCAN's band edge and HSE06's."]}, "run_times": {"this_property": ["Our DFT code, r²SCAN single point (20 atoms, 20 k-points): 20 s on 4 vCPUs (AMD EPYC).", "Our DFT code, r²SCAN single point (20 atoms, 60 k-points): 9 s on 16 vCPUs (AMD EPYC).", "Our DFT code, r²SCAN single point with band energies, 4 runs (20 atoms): from 15 s (20 k-points, bands at 27 k-points) to 37 s (40 k-points, bands at 4 k-points) on 16 vCPUs, summing to 91 s.", "Our DFT code, HSE06 single point with band energies (20 atoms, 18 k-points, bands at 3 k-points): 3.3 min on 32 vCPUs (Intel Xeon).", "Our DFT code, r²SCAN DFPT Γ-point phonons, permittivity and Born charges with their ground state (20 atoms, 32 k-points, further k-points of its own for the field's response): 3.2 min on 16 vCPUs (Intel Xeon).", "pydefect, finite-size charge corrections, 196 runs: 2 to 3 s each on 4 vCPUs, summing to 7.6 min.", "Our DFT code, r²SCAN DFPT permittivity and Born charges with their ground state (20 atoms, 32 k-points, further k-points of its own for the field's response): 17 min on 4 vCPUs (AMD EPYC 7R43).", "Our DFT code, RPA@r²SCAN dielectric matrix at one q-point with its ground state (20 atoms, 2 k-points, 2,645 empty bands, 100 eV screening cutoff): 4.7 min on 16 vCPUs (Intel Xeon).", "Our DFT code, DD-RSH-CAM single point (20 atoms, 18 k-points): 3.5 min on 32 vCPUs (Intel Xeon).", "Our DFT code, DD-RSH-CAM's screened stand-in single point with band energies (20 atoms, 18 k-points, bands at 3 k-points): 4.8 min on 32 vCPUs (Intel Xeon).", "Its runs, timed or not, include those on the perfect crystal, and any on an element, but not those behind its hull of competing phases."]}}